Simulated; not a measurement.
{"formula": "NaYbSiO4", "space_group": "Pnma", "property": "electric field gradients and quadrupole couplings", "method": {"name": "r²SCAN", "program": "dft", "known_error": "In our tests on 74 crystals, none a known magnet or with a U, 83 quadrupole couplings lay typically 10% from the measured ones, but small ones can be far off, and in four salts with nearly degenerate d orbitals Fe's Mössbauer splittings were mostly 1.6 to 3 times too large."}, "notes": ["The gradients are for atoms at rest. Vzz is the tensor's principal value of largest size. A coupling is the size of eQVzz/h, for the isotope's tabulated quadrupole moment Q (Stone, IAEA, INDC(NDS)-0833, 2021). A site's number counts its element's sites in the structure's order.", "Spin–orbit coupling is left out, which can move the gradients at and beside Yb. In our tests it moved some heavy elements' by next to nothing, and Bi's in Bi₂Se₃ by over half.", "The gradients are those of the magnetic state, whose order, uneven filling of the orbitals or slight distortion can give a site a gradient or an asymmetry that the structure's symmetry forbids. Where it makes a site's atoms differ, the largest is given. An NQR line leaves out the hyperfine field of that order, which would split it.", "The remaining notes are on the crystal's structure and ground state.", "r²SCAN binds trivalent Yb too weakly, by about 0.6 eV for each Yb atom beyond its usual error, and divalent YbCl₂ by 0.4, in our tests against measurement. It also puts Yb's filled 4f levels too high, which narrows the gap of a compound of divalent Yb or closes it.", "Beside the open 4f shell of trivalent Ce, Eu or Yb, the gap in r²SCAN usually opens at the 4f levels, and was 4 to 8 times too narrow in our tests on five oxides.", "With spin–orbit coupling a gap in r²SCAN is usually too narrow, so it needn't be nearer the real one than the gap without.", "r²SCAN can choose the wrong magnetic order, or give one to a crystal that really has none."], "caution": "Some of these results are doubtful; see the notes after them.", "values": {"sites": {"Na": {"Vzz_1e21_V_per_m2": 1.35, "asymmetry": 0.28, "Vzz_axis": "at 70° to its shortest bond (to O)", "isotope": "23Na", "quadrupole_coupling_size_MHz": 3.4, "highest_NQR_line_MHz": 1.72}, "Yb": {"Vzz_1e21_V_per_m2": null}, "Si": {"Vzz_1e21_V_per_m2": 2.16, "asymmetry": 0.97}, "O1": {"Vzz_1e21_V_per_m2": 4.74, "asymmetry": 0.33, "isotope": "17O", "quadrupole_coupling_size_MHz": 2.93, "highest_NQR_line_MHz": 0.861}, "O2": {"Vzz_1e21_V_per_m2": 4.74, "asymmetry": 0.27, "isotope": "17O", "quadrupole_coupling_size_MHz": 2.93, "highest_NQR_line_MHz": 0.868}, "O3": {"Vzz_1e21_V_per_m2": 3.82, "asymmetry": 0.38, "isotope": "17O", "quadrupole_coupling_size_MHz": 2.37, "highest_NQR_line_MHz": 0.691}}}, "structure": {"cell": {"a": 11.03, "b": 6.342, "c": 5.085}, "sites": [["Na", "4a", 0, 0, 0], ["Yb", "4c", 0.2206, 0.25, 0.4992], ["Si", "4c", 0.4006, 0.25, 0.9401], ["O", "4c", 0.0395, 0.25, 0.6655], ["O", "4c", 0.3877, 0.25, 0.2554], ["O", "8d", 0.1714, 0.5501, 0.2984]], "relaxed_in": "r²SCAN", "starting_structure": "a calculated one from the Materials Project"}, "ground_state": {"method": "r²SCAN", "program": "dft", "energy_above_hull_meV_per_atom": 0, "magnetic_order": "ferromagnetic", "kind_of_order_is_decided_in_this_method": false}, "notes_on_the_results": {"notes": ["In 10²¹ V/m², Vzz comes out as +12.0 (asymmetry 0.11) at Yb. That isn't given as a value, since the f shell may be partly filled, and this calculation can't be relied on for which of its orbitals are filled.", "Where the asymmetry is near 1, Vzz's sign and axis say little.", "The remaining notes are on the crystal's structure and ground state.", "Learned potentials relaxed some other structures of this formula and put them higher, and DFT didn't calculate them, so one may still be lower.", "The magnetic order is undecided, since the lowest states are too close to rank with confidence.", "The gap depends on the order: in r²SCAN and on the same k-points, another state, with opposed spins and no net moment, has a gap that is 0.15 eV wider."]}, "run_times": {"this_property": ["r²SCAN single point with electric field gradients (28 atoms, 128 k-points, spin-polarised): 1.8 min on 16 vCPUs (AMD EPYC)."]}}